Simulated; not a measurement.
{"formula": "FeSb2S4", "space_group": "Pnma", "property": "refractive index and optical absorption", "method": {"name": "r²SCAN by independent particles, moved to HSE06's gap, without excitons, local fields, phonons or spin–orbit coupling", "program": "dft", "known_error": "We have no test on magnets, and in our tests on 54 other crystals with direct gaps over 1.2 eV, it missed the refractive index measured below the gap by 3% on average."}, "notes": ["HSE06 can open a false gap in a magnetic chalcogenide, pnictide or intermetallic compound of V, Cr, Fe, Co or Ni that is really a metal, or make a real gap far too wide: in one of our tests three times the measured one.", "The onsets share the error of HSE06's gap. In our tests on 44 magnetic insulators of 3d metals, HSE06 missed the measured gap, mostly an edge of absorption, by 0.7 eV on average, and was usually too wide.", "The remaining notes are on the crystal's structure and ground state.", "r²SCAN can choose the wrong magnetic order, or give one to a crystal that really has none."], "caution": "Some of these results are doubtful; see the notes after them.", "values": {"refractive_index_at_long_wavelengths": 3.1, "electronic_permittivity": 9.63, "refractive_index_at_589_nm": 3.54, "refractive_index_at_589_nm_by_polarisation": {"along a": 3.69, "along b": 3.6, "along c": 3.32}, "birefringence_at_long_wavelengths": 0.322, "birefringence_at_589_nm": 0.383, "abbe_number": null, "onset_of_direct_absorption_at_1_per_μm_eV": 1.85, "onset_above_band_gap_eV": 0.09, "onset_of_direct_absorption_at_10_per_μm_eV": 2.6, "direct_absorption_at_589_nm_per_μm": 3.0, "efficiency_of_an_ideal_solar_cell_0.5_μm_thick_by_direct_absorption_percent": 24.1}, "structure": {"cell": {"a": 11.589, "b": 3.753, "c": 14.387}, "sites": [["Fe", "4c", 0.1818, 0.25, 0.1656], ["Sb", "4c", 0.0386, 0.25, 0.6183], ["Sb", "4c", 0.3576, 0.25, 0.4392], ["S", "4c", 0.0737, 0.25, 0.3077], ["S", "4c", 0.201, 0.25, 0.7257], ["S", "4c", 0.2711, 0.25, 0.0081], ["S", "4c", 0.4506, 0.25, 0.5951]], "relaxed_in": "r²SCAN", "starting_structure": "a measured one from the Crystallography Open Database"}, "ground_state": {"method": "r²SCAN", "program": "dft", "energy_above_hull_meV_per_atom": 37, "magnetic_order": "antiferromagnetic"}, "notes_on_the_results": {"notes": ["Every transition is moved up by 1.16 eV, which makes the least direct gap 1.82 eV, as in HSE06. The band gap in HSE06 is 1.75 eV, and without phonons nothing is absorbed between the two.", "The transition across r²SCAN's least direct gap is weak: its Kane energy 2|p|²/m is 0.03 eV, as a mean over polarisations (0.01 along a, 0.06 along b and 0.01 along c). Several states lie at each end, and the Kane energy is summed over those at one end. The first transition at that point whose mean Kane energy is 1 eV or more lies 1.19 eV higher.", "The polarisations' onsets lie close together: their spread, from where one reaches 1 per μm to where all do, is 0.06 eV.", "Up to 9 eV, the mean ε₂, smoothed, has a peak of 14 at 4.5 eV.", "Light of 589 nm lies above the direct gap, so the index there is the real part of a complex one, which we haven't tested and which can change fast with the wavelength. The mean index rises by 0.3962 from 656 to 486 nm, for an Abbe number of 6.4, which doesn't count, since the crystal absorbs at or near those wavelengths.", "Sunlight (AM1.5G) offers 21.0 mA/cm² above the band gap of 1.75 eV, of which a film 500 nm thick on a mirror, with no reflection at its front, absorbs 18.0 by direct transitions. With only the radiative loss of a perfect absorber with that gap, a film's efficiency would be 24.1%. That is as uncertain as the absorption near the edge.", "The shift exceeds the gap that it corrects, so the strength of the absorption near the edge is uncertain. Where that absorption is strong, the index is uncertain too, even at long wavelengths. In a magnet one shift for all transitions is crude, and those within an ion's own shell, which colour many such crystals, are missing. Its magnetic order, with its orbitals, has less symmetry than the given structure, and so adds to any difference between polarisations. Domains, or warmth, would average that part out. If p, d or f levels of Sb form a band edge, spin–orbit coupling mixes them, which can brighten a weak or forbidden transition, though not one that parity forbids.", "The order of its spins splits polarisations that the given structure makes alike, so the spread of the onsets is unsure, and the birefringence may owe something to that order.", "The remaining notes are on the crystal's structure and ground state.", "Without a U, the gap in r²SCAN of a compound with moments on an open d shell can be several times too narrow."]}, "run_times": {"this_property": ["HSE06 single point with band energies (56 atoms, 4 k-points, bands at 2 k-points, spin-polarised): 2.0 min on 32 vCPUs (AMD EPYC).", "r²SCAN single point with independent-particle optics (56 atoms, 36 k-points, 272 empty bands, spin-polarised): 84 min on 32 vCPUs (AMD EPYC).", "r²SCAN single point with independent-particle optics (56 atoms, 36 k-points, 1 k-point for the optics, 120 empty bands, spin-polarised): 3.9 min on 16 vCPUs (AMD EPYC).", "Together these used 47 vCPU-hours."]}}